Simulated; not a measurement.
{"formula": "Bi3InSe6", "space_group": "P2_1/m", "property": "effective masses", "method": {"name": "r²SCAN+rVV10 without spin–orbit coupling or phonons, as the bare bands' conductivity masses, averaged over each edge's carriers at 300 K", "program": "The DFT code and BoltzTraP2 26.3.1", "known_error": "Without spin–orbit coupling, masses in compounds of Tl, Pb, Bi, Po or At can be far off, and in our tests on two lead chalcogenides were about four times the measured ones or more."}, "notes": ["The layers lie in the ab plane.", "A carrier's mass is the harmonic mean over directions.", "The distance to the next band is the least at one k-point, among the states within 0.1 eV of the edge.", "Spin–orbit coupling on its heavy atoms can change the masses markedly.", "Coordinates of k are in the reciprocal axes of the conventional cell.", "The remaining notes are on the crystal's structure and ground state.", "The ground state's band edges weren't searched for again with spin–orbit coupling, so its gap with that may be too wide. The ground state's two gaps alone don't show whether spin–orbit coupling has inverted the bands.", "Without spin–orbit coupling, the gap in r²SCAN+rVV10 of a compound of Pb, Bi or Po can be far wider than the real one, as it is in PbTe and Bi₂Te₃.", "With spin–orbit coupling a gap in r²SCAN+rVV10 is usually too narrow, unless the bands are inverted, so it needn't be nearer the real one than the gap without."], "caution": "The crystal's structure or ground state is in some doubt; see the notes after the results.", "structure": {"cell": {"a": 9.526, "b": 4.068, "c": 14.692, "beta": 92.08}, "sites": [["Bi", "2e", 0.0121, 0.25, 0.1453], ["Bi", "2e", 0.4425, 0.25, 0.7183], ["Bi", "2e", 0.8512, 0.25, 0.4372], ["In", "2e", 0.6573, 0.25, 0.9527], ["Se", "2e", 0.1503, 0.25, 0.4277], ["Se", "2e", 0.1596, 0.25, 0.9821], ["Se", "2e", 0.1561, 0.25, 0.7193], ["Se", "2e", 0.5202, 0.25, 0.1099], ["Se", "2e", 0.5337, 0.25, 0.4074], ["Se", "2e", 0.7989, 0.25, 0.7959]], "relaxed_in": "r²SCAN+rVV10", "starting_structure": "a calculated one from the Alexandria database"}, "values": {"electron_mass_mₑ": 0.32, "electron_masses_by_direction_mₑ": {"along b": 0.2, "at 12° from [10−1]": 0.39, "at 12° from [101]": 0.53}, "electron_mass_within_layers_mₑ": 0.28, "electron_density_of_states_mass_mₑ": 0.34, "effective_density_of_conduction_states_at_300_K_per_cm3": 4.9e+18, "conduction_bottom_at": "Γ", "distance_to_the_next_conduction_band_eV": 0.29, "hole_mass_mₑ": 0.9, "hole_masses_by_direction_mₑ": {"at 7° from [10−1]": 0.72, "at 17° from [101]": 0.96, "along b": 1.1}, "hole_mass_within_layers_mₑ": 0.96, "hole_density_of_states_mass_mₑ": 1.6, "effective_density_of_valence_states_at_300_K_per_cm3": 5e+19, "valence_top_at": "near k = (0.4, 0, 0)", "distance_to_the_next_valence_band_eV": 0.09}, "ground_state": {"method": "r²SCAN+rVV10", "program": "dft", "energy_above_hull_meV_per_atom": 17, "magnetic_order": "none"}, "notes_on_the_results": {"notes": ["The remaining notes are on the crystal's structure and ground state.", "The crystal's relaxation moved far from the starting structure.", "Another structure of this formula, one from the Materials Project in space group R3m, lies 12 meV per atom below the crystal."]}, "run_times": {"this_property": ["r²SCAN+rVV10 single point with band energies, 7 runs (20 atoms, 48 k-points): from 12 s (bands at 1 k-point) to 89 s (bands at 320 k-points) on 16 vCPUs (AMD EPYC), summing to 5.6 min.", "BoltzTraP2, band interpolation and Boltzmann transport (20 atoms, 6 bands, 709 irreducible k-points): 11 s on 4 vCPUs (AMD EPYC).", "Together these used 90 vCPU-minutes."]}}